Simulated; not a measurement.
{"material": "amorphous B₀.₉Ga₀.₁O₁.₅ on 4H-SiC", "family": "amorphous insulators on GaN and silicon carbide", "design": {"channel": "4H-SiC", "host": "B", "guest": "Ga", "share": 0.1, "nitrogen": 0}, "what": "one periodic stack of amorphous B₀.₉Ga₀.₁O₁.₅ and 4H-SiC(0001), with two interfaces", "formula": "Ga5B45C120H24O87Si120", "method": "Quenched from the melt with the learned potential PET-MAD, and partly relaxed in r²SCAN with the channel's inner planes held. The barriers use this stack's line-up, HSE06 edges for the channel, and dielectric-dependent PBE0 edges for the vibrating glass. The channel is two mirrored halves, whose backs are capped with hydrogen and face each other across a gap.", "check_against_measurements": {"summary": "Barriers for holes were compared with 18 photoemission values from three groups, mostly of simple oxides on GaN. A change of insulator within one group's values was 0.63 eV off, against 1.03 eV for predicting no change, but among the metal oxides alone it was hardly better than predicting no change. Barriers for electrons failed the same check (1.6 eV off, no better than no change), and oxynitrides, the interface's own dipole and the other properties are unchecked.", "properties": {"barrier for holes": {"bar": "missed, with an error in a change of 0.63 eV, where 0.5 was allowed and predicting no change gives 1.03", "least_change_taken_as_resolved": "0.65 eV"}}, "failed": {"barrier for electrons": "an error in a change of 1.63 eV, against a bar of 0.50 and 1.60 for predicting no change"}}, "known_limit": "Against 12 measured cases on GaN and SiC, ten of this method's conduction edges were within about 0.8 eV, as often high as low. MgO's was about 3 eV too low, and that of an oxide of Al and Ti 1.5 eV too high. So a change in the barrier for electrons between insulators was no better than predicting none.", "caveats": ["By our own rule, a cell is partly crystallised if its cations' strongest Bragg peak is over half a perfect crystal's. Glassy ones have 0.15 to 0.4 of it, and some lie between.", "The hybrid's gaps of these glasses can miss those of real films by about 2 eV either way. Silica's is 9.9 eV against a measured 8.9 (Afanas'ev and Stesmans, 2000), and MgO's barriers on GaN are 2.3 eV for holes and 0.1 for electrons, against a measured 1.2 and 2.8 (Supardan and colleagues, 2019)."], "quench_ps": 13.8, "partly_crystallised": false, "strongest_bragg_peak_of_the_cations": 0.199, "barriers_ev": {"electrons": 2.14, "holes": 4.177}, "r2scan_gap_at_one_k_point_ev": 2.939, "largest_force_left_ev_angstrom": 0.198, "structure_from_learned_potential": {"lattice_angstrom": [[9.228, 5.328, 0.0], [-9.228, 5.328, 0.0], [0.0, 0.0, 47.441]], "sites_fractional": [["Si", 0.9955, 0.4999, 0.5769], ["Si", 0.1713, 0.8379, 0.5793], ["Si", 0.9946, 0.9995, 0.5771], ["Si", 0.1674, 0.3382, 0.5762], ["Si", 0.3303, 0.6617, 0.578], ["Si", 0.3341, 0.1728, 0.5774], ["Si", 0.5045, 0.5023, 0.5772], ["Si", 0.6725, 0.8358, 0.5778], ["Si", 0.5065, 0.0075, 0.5786], ["Si", 0.6649, 0.3406, 0.5772], ["Si", 0.828, 0.662, 0.578], ["Si", 0.828, 0.1683, 0.5773], ["C", 0.1666, 0.6689, 0.5653], ["C", 0.3362, 0.0035, 0.5657], ["C", 0.1636, 0.167, 0.5649], ["C", 0.3363, 0.5015, 0.5636], ["C", 0.5002, 0.8342, 0.5669], ["C", 0.4981, 0.3346, 0.563], ["C", 0.6678, 0.6699, 0.5634], ["C", 0.832, 0.0038, 0.5635], ["C", 0.6659, 0.1723, 0.5639], ["C", 0.833, 0.5016, 0.5631], ["C", 0.0005, 0.8326, 0.5661], ["C", 0.9976, 0.3335, 0.5643], ["Si", 0.1664, 0.6673, 0.525], ["Si", 0.3342, 0.0007, 0.5251], ["Si", 0.1661, 0.1667, 0.5247], ["Si", 0.3345, 0.5005, 0.5243], ["Si", 0.5001, 0.8333, 0.5255], ["Si", 0.4996, 0.3334, 0.5242], ["Si", 0.6669, 0.6673, 0.5244], ["Si", 0.833, 0.0007, 0.5243], ["Si", 0.6663, 0.1679, 0.5245], ["Si", 0.8331, 0.5002, 0.5242], ["Si", 1.0, 0.8325, 0.5253], ["Si", 0.999, 0.333, 0.5245], ["C", 0.1667, 0.5, 0.5114], ["C", 0.3333, 0.8333, 0.5114], ["C", 0.1667, 1.0, 0.5114], ["C", 0.3333, 0.3333, 0.5114], ["C", 0.5, 0.6667, 0.5114], ["C", 0.5, 0.1667, 0.5114], ["C", 0.6667, 0.5, 0.5114], ["C", 0.8333, 0.8333, 0.5114], ["C", 0.6667, 1.0, 0.5114], ["C", 0.8333, 0.3333, 0.5114], ["C", 0.0, 0.6667, 0.5114], ["C", 0.0, 0.1667, 0.5114], ["Si", 0.1667, 0.5, 0.4715], ["Si", 0.3333, 0.8333, 0.4715], ["Si", 0.1667, 1.0, 0.4715], ["Si", 0.3333, 0.3333, 0.4715], ["Si", 0.5, 0.6667, 0.4715], ["Si", 0.5, 0.1667, 0.4715], ["Si", 0.6667, 0.5, 0.4715], ["Si", 0.8333, 0.8333, 0.4715], ["Si", 0.6667, 1.0, 0.4715], ["Si", 0.8333, 0.3333, 0.4715], ["Si", 0.0, 0.6667, 0.4715], ["Si", 0.0, 0.1667, 0.4715], ["C", 0.1667, 0.6667, 0.4582], ["C", 0.3333, 0.0, 0.4582], ["C", 0.1667, 0.1667, 0.4582], ["C", 0.3333, 0.5, 0.4582], ["C", 0.5, 0.8333, 0.4582], ["C", 0.5, 0.3333, 0.4582], ["C", 0.6667, 0.6667, 0.4582], ["C", 0.8333, 0.0, 0.4582], ["C", 0.6667, 0.1667, 0.4582], ["C", 0.8333, 0.5, 0.4582], ["C", 0.0, 0.8333, 0.4582], ["C", 0.0, 0.3333, 0.4582], ["Si", 0.1667, 0.6667, 0.4184], ["Si", 0.3333, 0.0, 0.4184], ["Si", 0.1667, 0.1667, 0.4184], ["Si", 0.3333, 0.5, 0.4184], ["Si", 0.5, 0.8333, 0.4184], ["Si", 0.5, 0.3333, 0.4184], ["Si", 0.6667, 0.6667, 0.4184], ["Si", 0.8333, 0.0, 0.4184], ["Si", 0.6667, 0.1667, 0.4184], ["Si", 0.8333, 0.5, 0.4184], ["Si", 0.0, 0.8333, 0.4184], ["Si", 0.0, 0.3333, 0.4184], ["C", 1.0, 0.5, 0.4053], ["C", 0.1667, 0.8333, 0.4053], ["C", 0.0, 0.0, 0.4053], ["C", 0.1667, 0.3333, 0.4053], ["C", 0.3333, 0.6667, 0.4053], ["C", 0.3333, 0.1667, 0.4053], ["C", 0.5, 0.5, 0.4053], ["C", 0.6667, 0.8333, 0.4053], ["C", 0.5, 1.0, 0.4053], ["C", 0.6667, 0.3333, 0.4053], ["C", 0.8333, 0.6667, 0.4053], ["C", 0.8333, 0.1667, 0.4053], ["Si", 1.0, 0.5, 0.3654], ["Si", 0.1667, 0.8333, 0.3654], ["Si", 0.0, 0.0, 0.3654], ["Si", 0.1667, 0.3333, 0.3654], ["Si", 0.3333, 0.6667, 0.3654], ["Si", 0.3333, 0.1667, 0.3654], ["Si", 0.5, 0.5, 0.3654], ["Si", 0.6667, 0.8333, 0.3654], ["Si", 0.5, 1.0, 0.3654], ["Si", 0.6667, 0.3333, 0.3654], ["Si", 0.8333, 0.6667, 0.3654], ["Si", 0.8333, 0.1667, 0.3654], ["C", 0.1667, 0.6667, 0.3521], ["C", 0.3333, 0.0, 0.3521], ["C", 0.1667, 0.1667, 0.3521], ["C", 0.3333, 0.5, 0.3521], ["C", 0.5, 0.8333, 0.3521], ["C", 0.5, 0.3333, 0.3521], ["C", 0.6667, 0.6667, 0.3521], ["C", 0.8333, 0.0, 0.3521], ["C", 0.6667, 0.1667, 0.3521], ["C", 0.8333, 0.5, 0.3521], ["C", 0.0, 0.8333, 0.3521], ["C", 0.0, 0.3333, 0.3521], ["H", 0.1667, 0.6667, 0.3295], ["H", 0.3333, 0.0, 0.3295], ["H", 0.1667, 0.1667, 0.3295], ["H", 0.3333, 0.5, 0.3295], ["H", 0.5, 0.8333, 0.3295], ["H", 0.5, 0.3333, 0.3295], ["H", 0.6667, 0.6667, 0.3295], ["H", 0.8333, 0.0, 0.3295], ["H", 0.6667, 0.1667, 0.3295], ["H", 0.8333, 0.5, 0.3295], ["H", 0.0, 0.8333, 0.3295], ["H", 0.0, 0.3333, 0.3295], ["Si", 0.0026, 0.5066, 0.9993], ["Si", 0.1701, 0.8396, 0.0014], ["Si", 0.9951, 0.9944, 0.0004], ["Si", 0.1598, 0.3318, 0.9999], ["Si", 0.3318, 0.6668, 0.0001], ["Si", 0.3276, 0.1611, 0.9996], ["Si", 0.4963, 0.4997, 0.9994], ["Si", 0.6611, 0.8378, 0.9974], ["Si", 0.5047, 0.0115, 0.0008], ["Si", 0.6668, 0.3345, 0.0006], ["Si", 0.8348, 0.6734, 0.0002], ["Si", 0.8397, 0.1731, 0.0005], ["C", 0.1671, 0.6704, 0.0132], ["C", 0.3362, 0.0035, 0.0146], ["C", 0.1626, 0.1653, 0.0124], ["C", 0.3293, 0.498, 0.013], ["C", 0.4983, 0.838, 0.0122], ["C", 0.4966, 0.3317, 0.0124], ["C", 0.664, 0.6706, 0.0118], ["C", 0.8305, 0.0004, 0.0125], ["C", 0.6726, 0.1717, 0.0141], ["C", 0.8328, 0.5039, 0.0121], ["C", 0.0011, 0.8343, 0.0147], ["C", 0.0006, 0.3395, 0.014], ["Si", 0.1667, 0.6671, 0.053], ["Si", 0.3341, 0.0007, 0.0536], ["Si", 0.166, 0.1664, 0.0527], ["Si", 0.3324, 0.4993, 0.0528], ["Si", 0.5, 0.8343, 0.0526], ["Si", 0.499, 0.3328, 0.0526], ["Si", 0.666, 0.6679, 0.0524], ["Si", 0.8323, 0.9995, 0.0527], ["Si", 0.668, 0.1675, 0.0535], ["Si", 0.8334, 0.5007, 0.0527], ["Si", 0.0002, 0.8335, 0.0537], ["Si", 0.0002, 0.3348, 0.0533], ["C", 0.1667, 0.5, 0.0662], ["C", 0.3333, 0.8333, 0.0662], ["C", 0.1667, 1.0, 0.0662], ["C", 0.3333, 0.3333, 0.0662], ["C", 0.5, 0.6667, 0.0662], ["C", 0.5, 0.1667, 0.0662], ["C", 0.6667, 0.5, 0.0662], ["C", 0.8333, 0.8333, 0.0662], ["C", 0.6667, 1.0, 0.0662], ["C", 0.8333, 0.3333, 0.0662], ["C", 0.0, 0.6667, 0.0662], ["C", 0.0, 0.1667, 0.0662], ["Si", 0.1667, 0.5, 0.1061], ["Si", 0.3333, 0.8333, 0.1061], ["Si", 0.1667, 1.0, 0.1061], ["Si", 0.3333, 0.3333, 0.1061], ["Si", 0.5, 0.6667, 0.1061], ["Si", 0.5, 0.1667, 0.1061], ["Si", 0.6667, 0.5, 0.1061], ["Si", 0.8333, 0.8333, 0.1061], ["Si", 0.6667, 1.0, 0.1061], ["Si", 0.8333, 0.3333, 0.1061], ["Si", 0.0, 0.6667, 0.1061], ["Si", 0.0, 0.1667, 0.1061], ["C", 0.1667, 0.6667, 0.1194], ["C", 0.3333, 0.0, 0.1194], ["C", 0.1667, 0.1667, 0.1194], ["C", 0.3333, 0.5, 0.1194], ["C", 0.5, 0.8333, 0.1194], ["C", 0.5, 0.3333, 0.1194], ["C", 0.6667, 0.6667, 0.1194], ["C", 0.8333, 0.0, 0.1194], ["C", 0.6667, 0.1667, 0.1194], ["C", 0.8333, 0.5, 0.1194], ["C", 0.0, 0.8333, 0.1194], ["C", 0.0, 0.3333, 0.1194], ["Si", 0.1667, 0.6667, 0.1592], ["Si", 0.3333, 0.0, 0.1592], ["Si", 0.1667, 0.1667, 0.1592], ["Si", 0.3333, 0.5, 0.1592], ["Si", 0.5, 0.8333, 0.1592], ["Si", 0.5, 0.3333, 0.1592], ["Si", 0.6667, 0.6667, 0.1592], ["Si", 0.8333, 0.0, 0.1592], ["Si", 0.6667, 0.1667, 0.1592], ["Si", 0.8333, 0.5, 0.1592], ["Si", 0.0, 0.8333, 0.1592], ["Si", 0.0, 0.3333, 0.1592], ["C", 1.0, 0.5, 0.1724], ["C", 0.1667, 0.8333, 0.1724], ["C", 0.0, 0.0, 0.1724], ["C", 0.1667, 0.3333, 0.1724], ["C", 0.3333, 0.6667, 0.1724], ["C", 0.3333, 0.1667, 0.1724], ["C", 0.5, 0.5, 0.1724], ["C", 0.6667, 0.8333, 0.1724], ["C", 0.5, 1.0, 0.1724], ["C", 0.6667, 0.3333, 0.1724], ["C", 0.8333, 0.6667, 0.1724], ["C", 0.8333, 0.1667, 0.1724], ["Si", 1.0, 0.5, 0.2123], ["Si", 0.1667, 0.8333, 0.2123], ["Si", 0.0, 0.0, 0.2123], ["Si", 0.1667, 0.3333, 0.2123], ["Si", 0.3333, 0.6667, 0.2123], ["Si", 0.3333, 0.1667, 0.2123], ["Si", 0.5, 0.5, 0.2123], ["Si", 0.6667, 0.8333, 0.2123], ["Si", 0.5, 1.0, 0.2123], ["Si", 0.6667, 0.3333, 0.2123], ["Si", 0.8333, 0.6667, 0.2123], ["Si", 0.8333, 0.1667, 0.2123], ["C", 0.1667, 0.6667, 0.2256], ["C", 0.3333, 0.0, 0.2256], ["C", 0.1667, 0.1667, 0.2256], ["C", 0.3333, 0.5, 0.2256], ["C", 0.5, 0.8333, 0.2256], ["C", 0.5, 0.3333, 0.2256], ["C", 0.6667, 0.6667, 0.2256], ["C", 0.8333, 0.0, 0.2256], ["C", 0.6667, 0.1667, 0.2256], ["C", 0.8333, 0.5, 0.2256], ["C", 0.0, 0.8333, 0.2256], ["C", 0.0, 0.3333, 0.2256], ["H", 0.1667, 0.6667, 0.2481], ["H", 0.3333, 0.0, 0.2481], ["H", 0.1667, 0.1667, 0.2481], ["H", 0.3333, 0.5, 0.2481], ["H", 0.5, 0.8333, 0.2481], ["H", 0.5, 0.3333, 0.2481], ["H", 0.6667, 0.6667, 0.2481], ["H", 0.8333, 0.0, 0.2481], ["H", 0.6667, 0.1667, 0.2481], ["H", 0.8333, 0.5, 0.2481], ["H", 0.0, 0.8333, 0.2481], ["H", 0.0, 0.3333, 0.2481], ["O", 0.2821, 0.9823, 0.9247], ["O", 0.9696, 0.9834, 0.6113], ["O", 0.8649, 0.1877, 0.9659], ["O", 0.6519, 0.8465, 0.9628], ["B", 0.2526, 0.1881, 0.8307], ["B", 0.4773, 0.5071, 0.937], ["B", 0.0578, 0.5715, 0.9381], ["B", 0.6597, 0.4998, 0.6216], ["O", 0.9829, 0.6932, 0.8772], ["O", 0.2779, 0.2664, 0.6545], ["O", 0.1682, 0.3985, 0.7256], ["B", 0.9629, 0.7055, 0.8495], ["B", 0.5818, 0.1758, 0.7602], ["O", 0.489, 0.2081, 0.7503], ["O", 0.4178, 0.0237, 0.8729], ["O", 0.2574, 0.8439, 0.6647], ["B", 0.752, 0.4638, 0.6984], ["B", 0.4273, 0.4217, 0.8077], ["O", 0.2035, 0.9551, 0.7416], ["O", 0.9665, 0.5965, 0.9228], ["O", 0.0141, 0.5149, 0.9653], ["O", 0.2947, 0.102, 0.8464], ["O", 0.456, 0.4885, 0.6743], ["O", 0.8012, 0.8966, 0.8182], ["O", 0.1839, 0.5908, 0.927], ["B", 0.8558, 0.5634, 0.8055], ["O", 0.706, 0.8495, 0.6121], ["O", 0.3084, 0.1255, 0.9656], ["O", 0.4811, 0.2769, 0.8763], ["O", 0.7127, 0.3234, 0.6901], ["B", 0.5908, 0.1868, 0.9526], ["O", 0.5954, 0.6122, 0.7655], ["O", 0.9293, 0.1891, 0.7307], ["O", 0.6832, 0.014, 0.7187], ["O", 0.9143, 0.4806, 0.7978], ["O", 0.9655, 0.4209, 0.7221], ["Ga", 0.6129, 0.3637, 0.9041], ["O", 0.2602, 0.4836, 0.6529], ["O", 0.5291, 0.5028, 0.6109], ["B", 0.6704, 0.1192, 0.6258], ["O", 0.1967, 0.8497, 0.6142], ["O", 0.6446, 0.4968, 0.7003], ["B", 0.7918, 0.9227, 0.6757], ["O", 0.5808, 0.1862, 0.9238], ["O", 0.8908, 0.5716, 0.7035], ["O", 0.6696, 0.1577, 0.6534], ["O", 0.3648, 0.425, 0.7826], ["B", 0.902, 0.8293, 0.9523], ["O", 0.3815, 0.5484, 0.9271], ["O", 0.9836, 0.235, 0.8729], ["O", 0.5578, 0.042, 0.7771], ["O", 0.7969, 0.632, 0.6115], ["O", 0.9828, 0.4863, 0.6108], ["B", 0.9716, 0.4993, 0.6387], ["O", 0.4485, 0.8796, 0.6962], ["O", 0.1276, 0.3137, 0.9654], ["O", 0.5746, 0.5054, 0.8107], ["B", 0.0234, 0.3336, 0.7258], ["O", 0.3508, 0.3316, 0.829], ["O", 0.7948, 0.6078, 0.7855], ["O", 0.2441, 0.226, 0.7211], ["O", 0.2142, 0.0255, 0.6485], ["O", 0.8494, 0.6997, 0.9661], ["B", 0.5857, 0.4931, 0.6743], ["O", 0.1462, 0.4856, 0.8664], ["Ga", 0.9886, 0.9407, 0.8147], ["O", 0.8514, 0.8944, 0.6534], ["B", 0.8709, 0.9503, 0.915], ["B", 0.7576, 0.2904, 0.6658], ["B", 0.1868, 0.6104, 0.8513], ["O", 0.3356, 0.6592, 0.9666], ["B", 0.7165, 0.1211, 0.7751], ["O", 0.3086, 0.6276, 0.6121], ["O", 0.1373, 0.6441, 0.6978], ["O", 0.5249, 0.0549, 0.9668], ["B", 0.6566, 0.5806, 0.7877], ["B", 0.8329, 0.0743, 0.7154], ["O", 0.3813, 0.0628, 0.6933], ["B", 0.2729, 0.3607, 0.727], ["B", 0.91, 0.5787, 0.8962], ["O", 0.7471, 0.9572, 0.9182], ["O", 0.6617, 0.3669, 0.6108], ["O", 0.9759, 0.9633, 0.9662], ["O", 0.8782, 0.8319, 0.9244], ["Ga", 0.4432, 0.9886, 0.9108], ["O", 0.0081, 0.8995, 0.7771], ["O", 0.1769, 0.3634, 0.6102], ["O", 0.6629, 0.4963, 0.6515], ["B", 0.7288, 0.9569, 0.8071], ["B", 0.1466, 0.6966, 0.6716], ["O", 0.994, 0.2714, 0.9229], ["O", 0.128, 0.5968, 0.8243], ["B", 0.258, 0.9907, 0.9519], ["B", 0.3329, 0.4108, 0.6598], ["B", 0.5922, 0.9207, 0.698], ["O", 0.0574, 0.6348, 0.6499], ["O", 0.7311, 0.2392, 0.7607], ["B", 0.4944, 0.9547, 0.8028], ["O", 0.4884, 0.4932, 0.9659], ["B", 0.9895, 0.1939, 0.8997], ["B", 0.3015, 0.5984, 0.9401], ["O", 0.1237, 0.1276, 0.8182], ["O", 0.7958, 0.0735, 0.7876], ["B", 0.0005, 0.5434, 0.7081], ["O", 0.7898, 0.4572, 0.8887], ["O", 0.7994, 0.1601, 0.6119], ["O", 0.5589, 0.4813, 0.9196], ["O", 0.182, 0.8619, 0.9673], ["B", 0.0323, 0.357, 0.8575], ["O", 0.0618, 0.8385, 0.8365], ["O", 0.8583, 0.6004, 0.8334], ["O", 0.4076, 0.4741, 0.734], ["O", 0.2693, 0.7427, 0.8618], ["B", 0.8388, 0.9047, 0.6252], ["B", 0.407, 0.1464, 0.8666], ["B", 0.2733, 0.1633, 0.6375], ["O", 0.3318, 0.1873, 0.6113], ["B", 0.3713, 0.9389, 0.6866], ["B", 0.1068, 0.9306, 0.7595], ["O", 0.6614, 0.3174, 0.9661], ["B", 0.4544, 0.5064, 0.7604], ["O", 0.8931, 0.3846, 0.6557], ["O", 0.5019, 0.8726, 0.9267], ["Ga", 0.341, 0.1318, 0.7244], ["B", 0.2198, 0.91, 0.6398], ["B", 0.0031, 0.4713, 0.8177], ["O", 0.5845, 0.9106, 0.8141], ["Ga", 0.2704, 0.8954, 0.8445], ["B", 0.248, 0.4927, 0.6245], ["O", 0.9862, 0.0633, 0.9025], ["O", 0.8833, 0.0158, 0.6959], ["O", 0.5369, 0.0319, 0.6132], ["O", 0.9626, 0.3466, 0.8322], ["O", 0.3695, 0.9383, 0.8109], ["B", 0.6296, 0.8908, 0.936], ["O", 0.645, 0.8678, 0.678], ["B", 0.996, 0.2558, 0.9515]]}, "structure_after_r2scan": {"lattice_angstrom": [[9.228, 5.328, 0.0], [-9.228, 5.328, 0.0], [0.0, 0.0, 47.441]], "sites_fractional": [["Si", 0.9946, 0.4966, 0.5766], ["Si", 0.1694, 0.8345, 0.5789], ["Si", 0.9944, 0.9967, 0.5769], ["Si", 0.1673, 0.336, 0.5765], ["Si", 0.3297, 0.6594, 0.5779], ["Si", 0.3338, 0.1698, 0.5773], ["Si", 0.5042, 0.4997, 0.5773], ["Si", 0.6716, 0.8327, 0.5775], ["Si", 0.505, 0.0036, 0.5781], ["Si", 0.6647, 0.3376, 0.577], ["Si", 0.8278, 0.6596, 0.5775], ["Si", 0.8274, 0.1647, 0.577], ["C", 0.1657, 0.6662, 0.5654], ["C", 0.3351, 0.0007, 0.5657], ["C", 0.1636, 0.165, 0.5652], ["C", 0.3361, 0.4993, 0.5638], ["C", 0.4995, 0.8313, 0.5667], ["C", 0.4975, 0.332, 0.5632], ["C", 0.667, 0.6672, 0.5633], ["C", 0.832, 0.0013, 0.5634], ["C", 0.6654, 0.1696, 0.5638], ["C", 0.8328, 0.4991, 0.563], ["C", 0.0, 0.8305, 0.5658], ["C", 0.9977, 0.3309, 0.5645], ["Si", 0.1663, 0.6668, 0.525], ["Si", 0.334, 0.0002, 0.5251], ["Si", 0.166, 0.1665, 0.5248], ["Si", 0.3346, 0.5, 0.5244], ["Si", 0.4999, 0.8325, 0.5253], ["Si", 0.4995, 0.3331, 0.5242], ["Si", 0.6666, 0.6667, 0.5243], ["Si", 0.8331, 0.0003, 0.5242], ["Si", 0.6663, 0.1677, 0.5244], ["Si", 0.8331, 0.4998, 0.5241], ["Si", 0.9998, 0.832, 0.5251], ["Si", 0.999, 0.3323, 0.5246], ["C", 0.1667, 0.5, 0.5114], ["C", 0.3333, 0.8333, 0.5114], ["C", 0.1667, 1.0, 0.5114], ["C", 0.3333, 0.3333, 0.5114], ["C", 0.5, 0.6667, 0.5114], ["C", 0.5, 0.1667, 0.5114], ["C", 0.6667, 0.5, 0.5114], ["C", 0.8333, 0.8333, 0.5114], ["C", 0.6667, 1.0, 0.5114], ["C", 0.8333, 0.3333, 0.5114], ["C", 0.0, 0.6667, 0.5114], ["C", 0.0, 0.1667, 0.5114], ["Si", 0.1667, 0.5, 0.4715], ["Si", 0.3333, 0.8333, 0.4715], ["Si", 0.1667, 1.0, 0.4715], ["Si", 0.3333, 0.3333, 0.4715], ["Si", 0.5, 0.6667, 0.4715], ["Si", 0.5, 0.1667, 0.4715], ["Si", 0.6667, 0.5, 0.4715], ["Si", 0.8333, 0.8333, 0.4715], ["Si", 0.6667, 1.0, 0.4715], ["Si", 0.8333, 0.3333, 0.4715], ["Si", 0.0, 0.6667, 0.4715], ["Si", 0.0, 0.1667, 0.4715], ["C", 0.1667, 0.6667, 0.4582], ["C", 0.3333, 0.0, 0.4582], ["C", 0.1667, 0.1667, 0.4582], ["C", 0.3333, 0.5, 0.4582], ["C", 0.5, 0.8333, 0.4582], ["C", 0.5, 0.3333, 0.4582], ["C", 0.6667, 0.6667, 0.4582], ["C", 0.8333, 0.0, 0.4582], ["C", 0.6667, 0.1667, 0.4582], ["C", 0.8333, 0.5, 0.4582], ["C", 0.0, 0.8333, 0.4582], ["C", 0.0, 0.3333, 0.4582], ["Si", 0.1667, 0.6667, 0.4184], ["Si", 0.3333, 0.0, 0.4184], ["Si", 0.1667, 0.1667, 0.4184], ["Si", 0.3333, 0.5, 0.4184], ["Si", 0.5, 0.8333, 0.4184], ["Si", 0.5, 0.3333, 0.4184], ["Si", 0.6667, 0.6667, 0.4184], ["Si", 0.8333, 0.0, 0.4184], ["Si", 0.6667, 0.1667, 0.4184], ["Si", 0.8333, 0.5, 0.4184], ["Si", 0.0, 0.8333, 0.4184], ["Si", 0.0, 0.3333, 0.4184], ["C", 1.0, 0.5, 0.4053], ["C", 0.1667, 0.8333, 0.4053], ["C", 0.0, 0.0, 0.4053], ["C", 0.1667, 0.3333, 0.4053], ["C", 0.3333, 0.6667, 0.4053], ["C", 0.3333, 0.1667, 0.4053], ["C", 0.5, 0.5, 0.4053], ["C", 0.6667, 0.8333, 0.4053], ["C", 0.5, 1.0, 0.4053], ["C", 0.6667, 0.3333, 0.4053], ["C", 0.8333, 0.6667, 0.4053], ["C", 0.8333, 0.1667, 0.4053], ["Si", 1.0, 0.5, 0.3654], ["Si", 0.1667, 0.8333, 0.3654], ["Si", 0.0, 0.0, 0.3654], ["Si", 0.1667, 0.3333, 0.3654], ["Si", 0.3333, 0.6667, 0.3654], ["Si", 0.3333, 0.1667, 0.3654], ["Si", 0.5, 0.5, 0.3654], ["Si", 0.6667, 0.8333, 0.3654], ["Si", 0.5, 1.0, 0.3654], ["Si", 0.6667, 0.3333, 0.3654], ["Si", 0.8333, 0.6667, 0.3654], ["Si", 0.8333, 0.1667, 0.3654], ["C", 0.1667, 0.6667, 0.3521], ["C", 0.3333, 0.0, 0.3521], ["C", 0.1667, 0.1667, 0.3521], ["C", 0.3333, 0.5, 0.3521], ["C", 0.5, 0.8333, 0.3521], ["C", 0.5, 0.3333, 0.3521], ["C", 0.6667, 0.6667, 0.3521], ["C", 0.8333, 0.0, 0.3521], ["C", 0.6667, 0.1667, 0.3521], ["C", 0.8333, 0.5, 0.3521], ["C", 0.0, 0.8333, 0.3521], ["C", 0.0, 0.3333, 0.3521], ["H", 0.1667, 0.6667, 0.3295], ["H", 0.3333, 0.0, 0.3295], ["H", 0.1667, 0.1667, 0.3295], ["H", 0.3333, 0.5, 0.3295], ["H", 0.5, 0.8333, 0.3295], ["H", 0.5, 0.3333, 0.3295], ["H", 0.6667, 0.6667, 0.3295], ["H", 0.8333, 0.0, 0.3295], ["H", 0.6667, 0.1667, 0.3295], ["H", 0.8333, 0.5, 0.3295], ["H", 0.0, 0.8333, 0.3295], ["H", 0.0, 0.3333, 0.3295], ["Si", 0.0033, 0.5029, 0.0003], ["Si", 0.1703, 0.8372, 0.0015], ["Si", 0.9948, 0.9908, 0.0004], ["Si", 0.1613, 0.3295, 0.0004], ["Si", 0.3324, 0.6655, 1.0], ["Si", 0.3286, 0.1595, 0.9997], ["Si", 0.4968, 0.4973, 0.9998], ["Si", 0.6629, 0.8352, 0.9976], ["Si", 0.5057, 0.0095, 0.0009], ["Si", 0.6678, 0.3334, 0.0014], ["Si", 0.8356, 0.6691, 0.0011], ["Si", 0.8405, 0.1707, 0.0006], ["C", 0.1681, 0.6688, 0.0133], ["C", 0.3369, 0.0015, 0.0145], ["C", 0.1632, 0.1625, 0.0124], ["C", 0.3305, 0.4972, 0.013], ["C", 0.4993, 0.8362, 0.0119], ["C", 0.4973, 0.3302, 0.0126], ["C", 0.6648, 0.668, 0.0119], ["C", 0.8313, 0.9984, 0.0125], ["C", 0.6735, 0.1699, 0.0142], ["C", 0.8341, 0.5012, 0.0128], ["C", 0.0018, 0.8322, 0.0149], ["C", 0.0013, 0.3366, 0.0143], ["Si", 0.1669, 0.6671, 0.0531], ["Si", 0.3341, 0.0002, 0.0536], ["Si", 0.166, 0.1656, 0.0527], ["Si", 0.3323, 0.4991, 0.0529], ["Si", 0.5, 0.834, 0.0525], ["Si", 0.4988, 0.3322, 0.0528], ["Si", 0.6661, 0.6674, 0.0524], ["Si", 0.8324, 0.9992, 0.0527], ["Si", 0.6682, 0.1671, 0.0535], ["Si", 0.8336, 0.5002, 0.053], ["Si", 0.0005, 0.8333, 0.0537], ["Si", 0.0002, 0.334, 0.0535], ["C", 0.1667, 0.5, 0.0662], ["C", 0.3333, 0.8333, 0.0662], ["C", 0.1667, 1.0, 0.0662], ["C", 0.3333, 0.3333, 0.0662], ["C", 0.5, 0.6667, 0.0662], ["C", 0.5, 0.1667, 0.0662], ["C", 0.6667, 0.5, 0.0662], ["C", 0.8333, 0.8333, 0.0662], ["C", 0.6667, 1.0, 0.0662], ["C", 0.8333, 0.3333, 0.0662], ["C", 0.0, 0.6667, 0.0662], ["C", 0.0, 0.1667, 0.0662], ["Si", 0.1667, 0.5, 0.1061], ["Si", 0.3333, 0.8333, 0.1061], ["Si", 0.1667, 1.0, 0.1061], ["Si", 0.3333, 0.3333, 0.1061], ["Si", 0.5, 0.6667, 0.1061], ["Si", 0.5, 0.1667, 0.1061], ["Si", 0.6667, 0.5, 0.1061], ["Si", 0.8333, 0.8333, 0.1061], ["Si", 0.6667, 1.0, 0.1061], ["Si", 0.8333, 0.3333, 0.1061], ["Si", 0.0, 0.6667, 0.1061], ["Si", 0.0, 0.1667, 0.1061], ["C", 0.1667, 0.6667, 0.1194], ["C", 0.3333, 0.0, 0.1194], ["C", 0.1667, 0.1667, 0.1194], ["C", 0.3333, 0.5, 0.1194], ["C", 0.5, 0.8333, 0.1194], ["C", 0.5, 0.3333, 0.1194], ["C", 0.6667, 0.6667, 0.1194], ["C", 0.8333, 0.0, 0.1194], ["C", 0.6667, 0.1667, 0.1194], ["C", 0.8333, 0.5, 0.1194], ["C", 0.0, 0.8333, 0.1194], ["C", 0.0, 0.3333, 0.1194], ["Si", 0.1667, 0.6667, 0.1592], ["Si", 0.3333, 0.0, 0.1592], ["Si", 0.1667, 0.1667, 0.1592], ["Si", 0.3333, 0.5, 0.1592], ["Si", 0.5, 0.8333, 0.1592], ["Si", 0.5, 0.3333, 0.1592], ["Si", 0.6667, 0.6667, 0.1592], ["Si", 0.8333, 0.0, 0.1592], ["Si", 0.6667, 0.1667, 0.1592], ["Si", 0.8333, 0.5, 0.1592], ["Si", 0.0, 0.8333, 0.1592], ["Si", 0.0, 0.3333, 0.1592], ["C", 1.0, 0.5, 0.1724], ["C", 0.1667, 0.8333, 0.1724], ["C", 0.0, 0.0, 0.1724], ["C", 0.1667, 0.3333, 0.1724], ["C", 0.3333, 0.6667, 0.1724], ["C", 0.3333, 0.1667, 0.1724], ["C", 0.5, 0.5, 0.1724], ["C", 0.6667, 0.8333, 0.1724], ["C", 0.5, 1.0, 0.1724], ["C", 0.6667, 0.3333, 0.1724], ["C", 0.8333, 0.6667, 0.1724], ["C", 0.8333, 0.1667, 0.1724], ["Si", 1.0, 0.5, 0.2123], ["Si", 0.1667, 0.8333, 0.2123], ["Si", 0.0, 0.0, 0.2123], ["Si", 0.1667, 0.3333, 0.2123], ["Si", 0.3333, 0.6667, 0.2123], ["Si", 0.3333, 0.1667, 0.2123], ["Si", 0.5, 0.5, 0.2123], ["Si", 0.6667, 0.8333, 0.2123], ["Si", 0.5, 1.0, 0.2123], ["Si", 0.6667, 0.3333, 0.2123], ["Si", 0.8333, 0.6667, 0.2123], ["Si", 0.8333, 0.1667, 0.2123], ["C", 0.1667, 0.6667, 0.2256], ["C", 0.3333, 0.0, 0.2256], ["C", 0.1667, 0.1667, 0.2256], ["C", 0.3333, 0.5, 0.2256], ["C", 0.5, 0.8333, 0.2256], ["C", 0.5, 0.3333, 0.2256], ["C", 0.6667, 0.6667, 0.2256], ["C", 0.8333, 0.0, 0.2256], ["C", 0.6667, 0.1667, 0.2256], ["C", 0.8333, 0.5, 0.2256], ["C", 0.0, 0.8333, 0.2256], ["C", 0.0, 0.3333, 0.2256], ["H", 0.1667, 0.6667, 0.2481], ["H", 0.3333, 0.0, 0.2481], ["H", 0.1667, 0.1667, 0.2481], ["H", 0.3333, 0.5, 0.2481], ["H", 0.5, 0.8333, 0.2481], ["H", 0.5, 0.3333, 0.2481], ["H", 0.6667, 0.6667, 0.2481], ["H", 0.8333, 0.0, 0.2481], ["H", 0.6667, 0.1667, 0.2481], ["H", 0.8333, 0.5, 0.2481], ["H", 0.0, 0.8333, 0.2481], ["H", 0.0, 0.3333, 0.2481], ["O", 0.2922, 0.9806, 0.925], ["O", 0.9688, 0.9766, 0.6112], ["O", 0.8676, 0.183, 0.9658], ["O", 0.6563, 0.8413, 0.9629], ["B", 0.2627, 0.1959, 0.834], ["B", 0.4848, 0.5121, 0.9379], ["B", 0.0509, 0.5482, 0.9389], ["B", 0.6616, 0.4969, 0.6215], ["O", 0.0094, 0.6704, 0.8801], ["O", 0.2875, 0.2625, 0.6549], ["O", 0.1544, 0.3472, 0.7376], ["B", 0.9991, 0.7149, 0.8541], ["B", 0.6124, 0.1611, 0.762], ["O", 0.5176, 0.185, 0.7504], ["O", 0.4405, 0.0402, 0.8746], ["O", 0.2435, 0.8232, 0.6643], ["B", 0.7568, 0.4413, 0.7003], ["B", 0.4284, 0.4264, 0.814], ["O", 0.2314, 0.9263, 0.7523], ["O", 0.9421, 0.5426, 0.9233], ["O", 0.0172, 0.5051, 0.9664], ["O", 0.326, 0.118, 0.8454], ["O", 0.4652, 0.4745, 0.6772], ["O", 0.8279, 0.8983, 0.8252], ["O", 0.179, 0.5761, 0.9271], ["B", 0.8533, 0.5441, 0.8154], ["O", 0.7053, 0.8435, 0.6117], ["O", 0.3106, 0.1233, 0.9655], ["O", 0.4678, 0.2791, 0.8821], ["O", 0.702, 0.301, 0.6901], ["B", 0.5984, 0.1888, 0.9534], ["O", 0.6037, 0.5761, 0.7685], ["O", 0.917, 0.1392, 0.7326], ["O", 0.6721, 0.9876, 0.7163], ["O", 0.8905, 0.4391, 0.8174], ["O", 0.9804, 0.3589, 0.71], ["Ga", 0.617, 0.3707, 0.9064], ["O", 0.2847, 0.4875, 0.6525], ["O", 0.5298, 0.4992, 0.6112], ["B", 0.667, 0.1057, 0.6253], ["O", 0.1894, 0.8414, 0.6141], ["O", 0.6683, 0.4981, 0.7007], ["B", 0.7848, 0.893, 0.6743], ["O", 0.5937, 0.1921, 0.9245], ["O", 0.8976, 0.5252, 0.7088], ["O", 0.6653, 0.1377, 0.6535], ["O", 0.3695, 0.4171, 0.7878], ["B", 0.9043, 0.8167, 0.9531], ["O", 0.3866, 0.5493, 0.9276], ["O", 0.1045, 0.2528, 0.8779], ["O", 0.5918, 0.033, 0.7803], ["O", 0.7974, 0.6295, 0.6111], ["O", 0.979, 0.4782, 0.6104], ["B", 0.955, 0.4882, 0.6377], ["O", 0.4404, 0.8535, 0.693], ["O", 0.1307, 0.3083, 0.966], ["O", 0.5759, 0.5079, 0.8173], ["B", 0.0189, 0.2802, 0.7268], ["O", 0.3429, 0.3438, 0.8354], ["O", 0.7828, 0.5492, 0.7918], ["O", 0.2405, 0.1828, 0.7311], ["O", 0.224, 0.0211, 0.6492], ["O", 0.8536, 0.6886, 0.967], ["B", 0.5985, 0.488, 0.6754], ["O", 0.2262, 0.5051, 0.8687], ["Ga", 0.0121, 0.9336, 0.8218], ["O", 0.8492, 0.869, 0.6524], ["B", 0.8789, 0.933, 0.9154], ["B", 0.7483, 0.2714, 0.6655], ["B", 0.2271, 0.6218, 0.8564], ["O", 0.3354, 0.6602, 0.9662], ["B", 0.7508, 0.1196, 0.7801], ["O", 0.3095, 0.6251, 0.6122], ["O", 0.1348, 0.6057, 0.6933], ["O", 0.5285, 0.0546, 0.9667], ["B", 0.6575, 0.552, 0.7928], ["B", 0.8196, 0.0348, 0.7151], ["O", 0.3525, 0.0207, 0.6976], ["B", 0.2648, 0.3172, 0.736], ["B", 0.9077, 0.5541, 0.8961], ["O", 0.7597, 0.9468, 0.9183], ["O", 0.6626, 0.3637, 0.6107], ["O", 0.9726, 0.9532, 0.9662], ["O", 0.8811, 0.8127, 0.925], ["Ga", 0.4587, 0.9953, 0.9126], ["O", 0.0285, 0.863, 0.7865], ["O", 0.1803, 0.3615, 0.6108], ["O", 0.6695, 0.4939, 0.6516], ["B", 0.7598, 0.9621, 0.8141], ["B", 0.133, 0.675, 0.6697], ["O", 0.0034, 0.2439, 0.9233], ["O", 0.1249, 0.594, 0.8348], ["B", 0.263, 0.989, 0.9521], ["B", 0.3473, 0.4073, 0.6605], ["B", 0.584, 0.8966, 0.695], ["O", 0.032, 0.6245, 0.6497], ["O", 0.7629, 0.2323, 0.7641], ["B", 0.5252, 0.9544, 0.8065], ["O", 0.4844, 0.4843, 0.9662], ["B", 0.0362, 0.1806, 0.9017], ["B", 0.3019, 0.5942, 0.9404], ["O", 0.1357, 0.125, 0.821], ["O", 0.8303, 0.0803, 0.7949], ["B", 0.0051, 0.4934, 0.7042], ["O", 0.7801, 0.4565, 0.8853], ["O", 0.7964, 0.151, 0.6116], ["O", 0.5796, 0.5019, 0.9211], ["O", 0.1833, 0.8601, 0.9671], ["B", 0.1158, 0.3685, 0.864], ["O", 0.1038, 0.8543, 0.8453], ["O", 0.888, 0.6498, 0.8351], ["O", 0.4031, 0.435, 0.739], ["O", 0.3154, 0.7576, 0.8642], ["B", 0.8375, 0.8912, 0.6244], ["B", 0.4185, 0.1574, 0.8689], ["B", 0.2808, 0.1586, 0.6378], ["O", 0.334, 0.1813, 0.6114], ["B", 0.3554, 0.9092, 0.687], ["B", 0.13, 0.8963, 0.7693], ["O", 0.6657, 0.3186, 0.9668], ["B", 0.4588, 0.4802, 0.7646], ["O", 0.879, 0.3725, 0.6546], ["O", 0.5166, 0.8752, 0.9259], ["Ga", 0.3459, 0.0962, 0.7307], ["B", 0.2154, 0.8999, 0.6397], ["B", 0.0077, 0.4565, 0.8322], ["O", 0.6147, 0.9166, 0.8201], ["Ga", 0.3063, 0.9059, 0.8475], ["B", 0.2579, 0.4914, 0.6246], ["O", 0.9991, 0.038, 0.9022], ["O", 0.8716, 0.9767, 0.696], ["O", 0.5335, 0.0237, 0.6127], ["O", 0.0062, 0.3417, 0.845], ["O", 0.3978, 0.9366, 0.8132], ["B", 0.6409, 0.8871, 0.936], ["O", 0.6391, 0.8456, 0.6751], ["B", 0.9997, 0.2431, 0.952]]}, "definitions": "The barrier for holes is the channel's valence edge less the insulator's, and that for electrons is the insulator's conduction edge less the channel's. By our own rule, the glass's valence edge passes over one filled level for every 20 anions, which in oxides usually puts it 0.2 to 0.7 eV under the highest, and with nitrogen can put it further. Its conduction edge passes over up to as many empty levels that are spread over fewer than ten atoms.", "run_times": ["r²SCAN and HSE06 on the channel's crystal (8 atoms): 8 s on 16 vCPUs (Intel Xeon).", "melt, quench and vibrations of the glass with PET-MAD, 6 runs (130 atoms): 2,469 to 3,295 s each on 4 vCPUs (AMD EPYC).", "r²SCAN relaxation of the glass in the DFT code, 6 runs (130 atoms): 175 to 1,091 s each on 16 vCPUs (AMD EPYC, Intel Xeon).", "levels of the glass in the DFT code, once with HSE06 and twice with dielectric-dependent PBE0, 6 runs (130 atoms): 273 to 951 s each on 16 vCPUs (AMD EPYC, Intel Xeon).", "melt and quench of the insulator on the channel with PET-MAD, 10 runs (305 atoms): 729 to 2,109 s each on 16 vCPUs (AMD EPYC, Intel Xeon).", "r²SCAN relaxation of the stack in the DFT code, 10 runs (401 atoms): 238 to 690 s each on 16 vCPUs (Intel Xeon)."]}